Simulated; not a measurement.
{"formula": "CsRuS2", "space_group": "C2/m", "property": "refractive index and optical absorption", "method": {"name": "r²SCAN+rVV10 by independent particles, moved to HSE06's gap, without excitons, local fields, phonons or spin–orbit coupling", "program": "dft", "known_error": "We have no test on magnets, and in our tests on 54 other crystals with direct gaps over 1.2 eV, it missed the refractive index measured below the gap by 3% on average."}, "notes": ["The onsets share the error of HSE06's gap. In our one test on a magnet of a 4d or 5d metal HSE06's gap was about 2 eV wider than the measured one, and in 44 magnetic insulators of 3d metals it missed by 0.7 eV on average.", "Coordinates of k are in the reciprocal axes of the conventional cell.", "The remaining notes are on the crystal's structure and ground state.", "r²SCAN+rVV10 can choose the wrong magnetic order, or give one to a crystal that really has none."], "caution": "Some of these results are doubtful; see the notes after them.", "structure": {"cell": {"a": 12.749, "b": 5.409, "c": 7.022, "beta": 115.51}, "sites": [["Cs", "4i", 0.1702, 0, 0.6352], ["Ru", "4g", 0, 0.2501, 0], ["S", "4i", 0.1568, 0, 0.1122], ["S", "4i", 0.4907, 0, 0.7367]], "relaxed_in": "r²SCAN+rVV10", "starting_structure": "a calculated one, made by putting other elements into a structure from the Materials Project or the Crystallography Open Database and relaxing it with the learned potential PET-OMat"}, "values": {"refractive_index_at_long_wavelengths": 2.99, "electronic_permittivity": 9.24, "refractive_index_at_589_nm": 2.82, "refractive_index_at_589_nm_by_polarisation": {"at 10° from a": 2.25, "nearly perpendicular to the ab plane": 2.37, "along b": 3.83}, "birefringence_at_long_wavelengths": 1.21, "birefringence_at_589_nm": 1.589, "abbe_number": null, "onset_of_direct_absorption_at_1_per_μm_eV": 1.25, "onset_above_band_gap_eV": 0.14, "onset_of_direct_absorption_at_10_per_μm_eV": 1.28, "direct_absorption_at_589_nm_per_μm": 15, "efficiency_of_an_ideal_solar_cell_0.5_μm_thick_by_direct_absorption_percent": 28.3}, "ground_state": {"method": "r²SCAN+rVV10", "program": "dft", "energy_above_hull_meV_per_atom": 66, "magnetic_order": "antiferromagnetic"}, "notes_on_the_results": {"notes": ["Every transition is moved up by 0.95 eV, which makes the least direct gap 1.25 eV, as in HSE06. The band gap in HSE06 is 1.11 eV, and without phonons nothing is absorbed between the two.", "The transition across r²SCAN+rVV10's least direct gap, at a point near k = (0.07, 0.48, −0.51), is weak: its Kane energy 2|p|²/m is 0.04 eV, as a mean over polarisations. The first transition at that point whose mean Kane energy is 1 eV or more lies 3.04 eV higher. But absorption is strong just above that gap, so the transition across the least direct gap doesn't describe the edge.", "Up to 8 eV, the mean ε₂, smoothed by 0.1 eV, has 6 peaks, of which the lowest in energy and the most prominent are 7.0 at 1.4 eV, 9.6 at 2.7 eV, 8.3 at 4.2 eV and 6.6 at 6.4 eV.", "Light of 589 nm lies above the direct gap, so the index there is the real part of a complex one, which we haven't tested and which can change fast with the wavelength. The mean index rises by 0.4236 from 656 to 486 nm, for an Abbe number of 4.3, which doesn't count, since the crystal absorbs at or near those wavelengths.", "The mean indices, the absorption, its onsets and the efficiency are from n and k averaged over the three principal polarisations, whose permittivities are the eigenvalues of the complex tensor. The electronic permittivity is the mean of those eigenvalues in the static limit, and so needn't be the mean index squared. At 589 nm the three polarisations have indices of 2.25, 2.37 and 3.83, and coefficients 4πk/λ of 1.9, 1.3 and 43 per μm. Where the polarisations differ much, a real film or powder can be far from their mean, depending on its grains' size and orientation.", "Sunlight (AM1.5G) offers 44.0 mA/cm² above the band gap of 1.11 eV, of which a film 500 nm thick on a mirror, with no reflection at its front, absorbs 37.8 by direct transitions. With only the radiative loss of a perfect absorber with that gap, a film's efficiency would be 28.3%. That is as uncertain as the absorption near the edge.", "The shift exceeds the gap that it corrects, so the strength of the absorption near the edge is uncertain. Where that absorption is strong, the index is uncertain too, even at long wavelengths. In a magnet one shift for all transitions is crude, and those within an ion's own shell, which colour many such crystals, are missing.", "HSE06 can hold up moments and open a false gap in a compound of a 4d or 5d metal that is really a metal, as many ruthenates and molybdates are.", "The remaining notes are on the crystal's structure and ground state.", "The crystal's relaxation began in space group C2/c with 8 atoms in the primitive cell, and didn't keep that symmetry.", "Calculated moments can open a gap as narrow as this crystal's in one that is really a metal, as r²SCAN's do in TaSe₂, though a real gap may also be wider.", "The ground state leaves out spin–orbit coupling, which is strong on Ru, and can change or remove the moments, and with them the order and any gap."]}, "run_times": {"this_property": ["HSE06 single point with band energies (8 atoms, 36 k-points, bands at 10 k-points, spin-polarised): 32 s on 16 vCPUs (AMD EPYC).", "r²SCAN+rVV10 single point with independent-particle optics, 2 runs (8 atoms, 210 k-points, spin-polarised): 67 s (1 k-point for the optics, 21 empty bands) and 6.5 min (50 empty bands, k·p interpolation between the k-points) on 16 vCPUs (AMD EPYC).", "Together these used 2.2 vCPU-hours."]}}